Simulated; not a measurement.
{"formula": "CdNp4O12", "space_group": "P-1", "property": "refractive index and optical absorption", "method": {"name": "r²SCAN by independent particles, moved to HSE06's gap, without excitons, local fields, phonons or spin–orbit coupling", "program": "dft", "known_error": "In our test on PbTe, whose gap spin–orbit coupling nearly closes, this method falsely made it a solar cell of 28% efficiency."}, "notes": ["Spin–orbit coupling, which is left out, splits a partly filled f shell, and may change the gap and this spectrum markedly.", "The onsets share the error of HSE06's gap. We have no test on such magnets, and in our tests on four magnetic dioxides of actinides HSE06 missed the measured gap by 0.3 eV on average.", "Coordinates of k are in the reciprocal axes of the conventional cell.", "The remaining notes are on the crystal's structure and ground state.", "A partly filled 5f shell has several states in r²SCAN, and a calculation can end in one that is up to 0.1 eV per atom above the lowest, with another gap and another ranking of the magnetic orders. An order of the 5f electrons can distort a crystal far more here than it really does: in our tests it strained a cubic one by 3.5%.", "The ground state's moments on neptunium are the spins alone, without the orbital moments that spin–orbit coupling brings. The real moments on neptunium, and their order, may be quite different, or they may vanish.", "r²SCAN puts the filled 5f levels of neptunium too high and the empty ones too low, so the real gap may be much wider than r²SCAN's, as it was by 1.5 to 2 eV in our tests of three dioxides.", "With spin–orbit coupling a gap in r²SCAN is usually too narrow, so it needn't be nearer the real one than the gap without.", "r²SCAN can choose the wrong magnetic order, or give one to a crystal that really has none."], "caution": "Some of these results are doubtful; see the notes after them.", "values": {"refractive_index_at_long_wavelengths": 2.08, "electronic_permittivity": 4.31, "refractive_index_at_589_nm": 2.16, "refractive_index_at_589_nm_by_polarisation": {"at 46° from b": 2.09, "at 5° from c": 2.17, "at 22° from a": 2.22}, "birefringence_at_long_wavelengths": 0.111, "birefringence_at_589_nm": 0.135, "abbe_number": 13, "onset_of_direct_absorption_at_1_per_μm_eV": 2.93, "onset_above_band_gap_eV": 0.02, "onset_of_direct_absorption_at_10_per_μm_eV": 3.1, "direct_absorption_at_589_nm_per_μm": 0, "efficiency_of_an_ideal_solar_cell_0.5_μm_thick_by_direct_absorption_percent": 5.3}, "structure": {"cell": {"a": 7.031, "b": 7.087, "c": 7.141, "alpha": 109.73, "beta": 108.53, "gamma": 108.59}, "sites": [["Cd", "1a", 0, 0, 0], ["Np", "1b", 0, 0, 0.5], ["Np", "1c", 0, 0.5, 0], ["Np", "1d", 0.5, 0, 0], ["Np", "1h", 0.5, 0.5, 0.5], ["O", "2i", 0.0017, 0.6848, 0.2631], ["O", "2i", 0.1814, 0.3808, 0.1749], ["O", "2i", 0.2168, 0.0122, 0.8248], ["O", "2i", 0.252, 0.1761, 0.4783], ["O", "2i", 0.3186, 0.81, 0.0812], ["O", "2i", 0.4238, 0.6883, 0.6894]], "relaxed_in": "r²SCAN", "starting_structure": "a calculated one from the Alexandria database"}, "ground_state": {"method": "r²SCAN", "program": "dft", "energy_above_hull_meV_per_atom": 48, "magnetic_order": "ferrimagnetic"}, "notes_on_the_results": {"notes": ["Spin–orbit coupling takes much of r²SCAN's gap, so this spectrum, which lacks it, may be far from the real one.", "Every transition is moved up by 1.86 eV, which makes the least direct gap 2.93 eV, as in HSE06. That is also its band gap, to within 0.02 eV.", "The transition across r²SCAN's least direct gap, at the zone-boundary point k = (0, 0, 0.5), is weak: its Kane energy 2|p|²/m is 0.03 eV, as a mean over polarisations. The first transition at that point whose mean Kane energy is 1 eV or more lies 2.78 eV higher.", "Some polarisation reaches 1 per μm at 2.93 eV, and at 3.02 eV all of them do, a spread of 0.09 eV. The first polarisation lies at 35° from b and the last at 46° from b, 78° apart.", "Up to 10 eV, the mean ε₂, smoothed by 0.1 eV, has peaks of 1.6 at 3.2 eV, 0.85 at 3.9 eV and 4.8 at 8.1 eV.", "Sunlight (AM1.5G) offers 2.4 mA/cm² above the band gap of 2.91 eV, of which a film 500 nm thick on a mirror, with no reflection at its front, absorbs 2.2. With only the radiative loss of a perfect absorber with that gap, a film's efficiency would be 5.3%. That is as uncertain as the absorption near the edge.", "The shift exceeds the gap that it corrects, so the strength of the absorption near the edge is uncertain. Where that absorption is strong, the index is uncertain too, even at long wavelengths. In a magnet one shift for all transitions is crude, and those within an ion's own shell, which colour many such crystals, are missing. With Np, spin–orbit coupling could lower the edge by anything from almost nothing to about 1.2 eV, and no value from this spectrum is corrected for that. If p, d or f levels of Np form a band edge, spin–orbit coupling mixes them, which can brighten a weak or forbidden transition, though not one that parity forbids, and can shrink the spread between polarisations. r²SCAN misplaces the f levels of Np, so the transitions from or to them are unreliable.", "The remaining notes are on the crystal's structure and ground state.", "The crystal's relaxation began in space group Immm with 17 atoms in the primitive cell, and didn't keep that symmetry."]}, "run_times": {"this_property": ["HSE06 single point with band energies, 2 runs (17 atoms, 3×3×3 k-mesh, bands at 8 k-points, spin-polarised): 13 to 21 min each on 16 vCPUs (Intel Xeon).", "PBEsol+U single point, 2 runs (17 atoms, 2×2×2 k-mesh, spin-polarised): 45 s to 2.0 min each on 4 vCPUs (Intel Xeon).", "PBEsol+U search for the lowest filling of the orbitals (17 atoms, 2×2×2 k-mesh, spin-polarised, light settings): 3.0 min on 4 vCPUs (Intel Xeon).", "r²SCAN single point with independent-particle optics, 2 runs (17 atoms, 180 k-points, spin-polarised): 4.6 min (1 k-point for the optics, 71 empty bands) and 21 min (105 empty bands, k·p interpolation between the k-points) on 16 vCPUs (Intel Xeon).", "Together these used 16 vCPU-hours."]}}